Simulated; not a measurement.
{"formula": "K2AsHF6", "space_group": "P1", "property": "band gap", "method": {"name": "HSE06, without phonons or spin–orbit coupling, but for the values that name the coupling", "program": "dft"}, "notes": ["Coordinates of k are in the reciprocal axes of the conventional cell."], "caution": "The crystal's structure or ground state is in some doubt; see the notes after the results.", "structure": {"cell": {"a": 4.95, "b": 6.717, "c": 6.278, "alpha": 66.17, "beta": 66.6, "gamma": 71.34}, "sites": [["K", "1a", 0, 0, 0], ["K", "1a", 0.4536, 0.539, 0.6371], ["As", "1a", 0.2083, 0.2772, 0.3109], ["H", "1a", 0.5748, 0.6553, 0.092], ["F", "1a", 0.0563, 0.3619, 0.6126], ["F", "1a", 0.1641, 0.9981, 0.5073], ["F", "1a", 0.4133, 0.1639, 0.0372], ["F", "1a", 0.3979, 0.6286, 1.0179], ["F", "1a", 0.5659, 0.2257, 0.3426], ["F", "1a", 0.7168, 0.6796, 0.1651]], "relaxed_in": "r²SCAN", "starting_structure": "a calculated one from the Alexandria database"}, "values": {"band_gap_eV": 6.49, "gap_type": "indirect", "valence_top_at": "zone-boundary point k = (0.5, 0, 0.5)", "conduction_bottom_at": "zone-boundary point k = (0.5, 0.5, 0.5)", "least_direct_gap_eV": 6.55, "least_direct_gap_at": "zone-boundary point k = (0.5, 0.5, 0.5)", "band_gap_with_spin_orbit_eV": 6.49}, "ground_state": {"method": "r²SCAN", "program": "dft", "energy_above_hull_meV_per_atom": 29, "band_gap_eV": 5.45, "magnetic_order": "none"}, "notes_on_the_results": {"notes": ["Spin–orbit coupling doesn't change the gap in r²SCAN on this structure, and so is taken not to change HSE06's.", "The remaining notes are on the crystal's structure and ground state.", "The crystal's relaxation moved far from the starting structure.", "Started from a learned potential's guess instead, DFT relaxes the crystal into another form, with space group P1 and 16.17 Å³ per atom, which is 6 meV per atom lower, and which the energy above the hull doesn't count."], "on_the_method": {"known_error": "In our tests on 19 halides to which it gave over 6 eV, HSE06 was 2 eV narrower than the measured gap on average."}}, "run_times": {"this_property": ["HSE06 single point with band energies (10 atoms, 36 k-points, bands at 6 k-points): 21 s on 16 vCPUs (Intel Xeon).", "r²SCAN+SOC single point with band energies (10 atoms, 60 k-points, with a search for the band edges over many further k-points): 38 s on 16 vCPUs (Intel Xeon).", "Together these used 16 vCPU-minutes.", "Of these, the runs added for a study of the band edges with spin–orbit coupling (methods run: r²SCAN+SOC) used 10 vCPU-minutes.", "A calculation may also rest on runs that weren't added for it."]}}